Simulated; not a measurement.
{"formula": "K2PtICl3", "space_group": "Amm2", "property": "band gap", "method": {"name": "HSE06, without phonons or spin–orbit coupling, but for the values that name the coupling", "program": "dft", "known_error": "We have no test on such crystals, and in our tests on nine compounds of Pd, Pt or Ir without moments, none an oxide, fluoride or chloride, HSE06 missed the measured gap by 0.3 eV on average, either way."}, "notes": ["The change that spin–orbit coupling makes to the gap is from HSE06 made self-consistent with it.", "Coordinates of k are in the reciprocal axes of the conventional cell."], "values": {"band_gap_eV": 2.33, "gap_type": "direct", "valence_top_at": "zone-boundary point k = (0, 1, 0)", "conduction_bottom_at": "zone-boundary point k = (0, 1, 0)", "least_direct_gap_eV": 2.33, "band_gap_with_spin_orbit_eV": 2.27, "least_direct_gap_with_spin_orbit_eV": 2.27}, "structure": {"cell": {"a": 4.193, "b": 10.91, "c": 9.252}, "sites": [["K", "4d", 0, 0.2243, 0], ["Pt", "2b", 0.5, 0, 0.2566], ["I", "2b", 0.5, 0, 0.5359], ["Cl", "2b", 0.5, 0, 0.0007], ["Cl", "4e", 0.5, 0.2118, 0.2543]], "relaxed_in": "r²SCAN+rVV10", "starting_structure": "a calculated one, made by putting other elements into a structure from the Materials Project or the Crystallography Open Database and relaxing it with the learned potential PET-OMat"}, "ground_state": {"method": "r²SCAN+rVV10", "program": "dft", "energy_above_hull_meV_per_atom": 50, "band_gap_eV": 1.39, "band_gap_with_spin_orbit_eV": 1.29, "magnetic_order": "none"}, "notes_on_the_results": {"notes": ["The valence bands are as high at Γ, to within 0.01 eV."]}, "run_times": {"this_property": ["HSE06 single point with band energies (7 atoms, 105 k-points, bands at 4 k-points): 29 s on 16 vCPUs (Intel Xeon).", "HSE06 single point (7 atoms, 16 k-points): 10 s on 16 vCPUs (Intel Xeon).", "HSE06+SOC single point (7 atoms, 16 k-points): 48 s on 16 vCPUs (Intel Xeon).", "Together these used 23 vCPU-minutes."]}}